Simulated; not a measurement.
{"formula": "CrNi5", "space_group": "P-62m", "property": "magnetocrystalline anisotropy and orbital moments", "method": {"name": "r²SCAN with spin–orbit coupling, in the projected form, by second variation, summed by tetrahedra, without the spins' canting", "program": "dft", "known_error": "On 20 ferromagnetic metals in our tests, given their measured structures and orders, it had the measured easy direction for 16 and the anisotropy constant within a factor of two for 10, but another order can reverse its sign. r²SCAN has no unique form for spins that can tilt. On 60 random magnets with small cells, in the DFT code but with smearing, older PAW data and coarser k-meshes, the spin–orbit part in its multicollinear form, which we trust less, differed from the projected form's by a median of 21%, and had the other sign for 6."}, "notes": ["The anisotropy field is 2K/M, the magnetic hardness is √(K/μ₀M²), and the bound on the energy product is for a coercivity as large as that field.", "The anisotropy is for 0 K, and includes the dipolar energy. We haven't tested the orbital moments against measurements.", "An element's sites are numbered as they come in the structure.", "The remaining notes are on the crystal's structure and ground state.", "r²SCAN puts the magnetic metals Cr, Fe and Co too low in energy beside many of their compounds, so one that has been made can seem unstable, most of all where that element is among its competing phases.", "r²SCAN can give a metal moments that are too large, or that the real one lacks, and can choose the wrong order."], "caution": "Some of these results are doubtful; see the notes after them.", "values": {"anisotropy_constant_MJ_per_m3": 0.16, "anisotropy_energy_meV_per_magnetic_atom": 0.016, "easy_axis": "c", "direction_is_clear_of_the_k_point_error": true, "anisotropy_field_T": 0.4, "magnetic_hardness_parameter": 0.45, "bound_on_the_energy_product_kJ_per_m3": 191, "spin_magnetisation_T": 1.0, "orbital_moments_μB": {"spins along c": {"Cr": -0.008, "Ni1": 0.008, "Ni2": 0.057}, "spins along a": {"Cr": 0.004, "Ni1": 0.028, "Ni2": 0.047}}}, "structure": {"cell": {"a": 4.306, "c": 4.073}, "sites": [["Cr", "1a", 0, 0, 0], ["Ni", "2c", "1/3", "2/3", 0], ["Ni", "3g", 0.3444, 0, 0.5]], "relaxed_in": "r²SCAN", "starting_structure": "a calculated one from the Alexandria database"}, "ground_state": {"method": "r²SCAN", "program": "dft", "energy_above_hull_meV_per_atom": 63, "magnetic_order": "ferromagnetic"}, "notes_on_the_results": {"notes": ["Spin–orbit coupling is added to the collinear state by second variation. In r²SCAN the spin moments within atomic spheres are Cr 2.38, Ni1 0.39, Ni2 0.85 μB. The magnetic atoms are taken to be those of Cr and Ni2.", "The easy axis is c. Spins at right angles to it, along a, cost 0.0164 meV per magnetic atom more, so K = 0.160 MJ/m³, to within about 0.073 from the k-points and how they are summed.", "In meV per magnetic atom, the energy along a less that along c is made of −0.0019 from spin–orbit coupling in second variation with smearing, +0.0149 from removing the smearing and +0.0034 from the dipolar fields between the atoms (without a sample's shape). Half the change in each element's spin–orbit energy is Cr +0.0168, Ni −0.0164. That splits what two elements cause together equally between them, and would add up to the first part if second order were exact. The shares leave out what removing the smearing adds, so they are at best a rough guide to which element causes the anisotropy.", "Orbital moments are means over a site's atoms, projected on orthogonalised (Löwdin) atomic orbitals, in second variation, and positive where parallel to the atom's spin.", "The elements' parts nearly cancel, so second variation may be far off a self-consistent result.", "The dipolar part is summed over the spin density of the run without spin–orbit coupling. It leaves out each atom's field on itself, taking an atom to be all the points that lie nearest to it. With touching spheres as the atoms, it would be +0.0035 meV per magnetic atom, in place of +0.0034.", "In its projected form, r²SCAN sees the spin density only along the direction that is being tested, so a tilt of the spins away from that direction has no exchange field. Symmetry lets the spins cant when they lie along some of these directions. The projected form leaves out the energy of that canting, which can exceed the whole anisotropy, and reverse its sign.", "By the DFT code's own check, second variation's spin–orbit part may be off even in sign, through terms of higher order in the coupling or too coarse a k-mesh.", "The finest k-mesh has 19,683 points. The directions' energies are summed on it by tetrahedra, which have no smearing but converge more slowly with the k-mesh. The density, the spin and orbital moments and the elements' shares have a Gaussian smearing of 0.1 eV. The PAW data and the cutoff, of 528 eV, are the defaults of the DFT code.", "The remaining notes are on the crystal's structure and ground state.", "Another structure of this formula, one from Alexandria in space group Cmmm, lies 34 meV per atom below the crystal."]}, "run_times": {"this_property": ["r²SCAN single point (6 atoms, 9×9×9 k-mesh, spin-polarised): 18 s on 4 vCPUs (Intel Xeon).", "NumPy and SciPy, dipolar sum over the spin density: 2 s on 4 vCPUs (Intel Xeon).", "r²SCAN single point with force-theorem magnetic anisotropy, continued from the converged state, 2 runs (6 atoms, 9×9×9 k-mesh, spin-polarised): 1.7 min (18×18×18 k-mesh for the non-self-consistent bands) and 4.1 min (27×27×27 k-mesh for the non-self-consistent bands) on 4 vCPUs (Intel Xeon).", "Together these used 25 vCPU-minutes."]}}